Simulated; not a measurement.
{"formula": "CuOsCl6", "space_group": "C2/m", "property": "electric field gradients and quadrupole couplings", "method": {"name": "r²SCAN+U+rVV10 (U = 3 eV on Cu)", "program": "dft", "known_error": "These runs use the DFT code's usual PAW data, as the ground state did."}, "notes": ["The gradients are for atoms at rest. Vzz is the tensor's principal value of largest size. A coupling is the size of eQVzz/h, for the isotope's tabulated quadrupole moment Q (Stone, IAEA, INDC(NDS)-0833, 2021). A site's number counts its element's sites in the structure's order.", "Spin–orbit coupling is left out, which can move the gradients at and beside Os. In our tests it moved some heavy elements' by next to nothing, and Bi's in Bi₂Se₃ by over half.", "We haven't compared a gradient at Os with measurement, so the known error doesn't cover it.", "The gradients are those of the magnetic state, whose order, uneven filling of the orbitals or slight distortion can give a site a gradient or an asymmetry that the structure's symmetry forbids. Where it makes a site's atoms differ, the largest is given. An NQR line leaves out the hyperfine field of that order, which would split it.", "The gradient at Os depends on how its open d shell is filled, which spin–orbit coupling, left out here, can change. In our tests on four salts of Fe with nearly degenerate d orbitals, the splittings were mostly 1.6 to 3 times too large.", "The remaining notes are on the crystal's structure and ground state.", "The magnetic orders were compared without spin–orbit coupling, which is strong on Os, and can change which is lowest.", "r²SCAN+U+rVV10 can choose the wrong magnetic order, or give one to a crystal that really has none."], "caution": "The crystal's structure or ground state is in some doubt; see the notes after the results.", "structure": {"cell": {"a": 6.203, "b": 10.283, "c": 6.85, "beta": 123.38}, "sites": [["Cu", "2a", 0, 0, 0], ["Os", "2c", 0, 0, 0.5], ["Cl", "4i", 0.4384, 0, 0.7202], ["Cl", "8j", -0.0023, 0.1526, 0.7571]], "relaxed_in": "r²SCAN+U+rVV10 (U = 3 eV on Cu)", "starting_structure": "a calculated one from the Alexandria database"}, "values": {"sites": {"Cu": {"Vzz_1e21_V_per_m2": -12.4, "asymmetry": 0.11, "isotope": "63Cu", "quadrupole_coupling_size_MHz": 65.8, "highest_NQR_line_MHz": 33.0}, "Os": {"Vzz_1e21_V_per_m2": 14.7, "asymmetry": 0.14, "Vzz_axis": "towards a neighbouring Cl", "isotope": "189Os", "quadrupole_coupling_size_MHz": 306, "highest_NQR_line_MHz": 154}, "Cl1": {"Vzz_1e21_V_per_m2": 16.9, "asymmetry": 0.01, "isotope": "35Cl", "quadrupole_coupling_size_MHz": 33.4, "highest_NQR_line_MHz": 16.7}, "Cl2": {"Vzz_1e21_V_per_m2": -15.7, "asymmetry": 0.72, "isotope": "35Cl", "quadrupole_coupling_size_MHz": 31.1, "highest_NQR_line_MHz": 16.8}}}, "ground_state": {"method": "r²SCAN+U+rVV10", "program": "dft", "energy_above_hull_meV_per_atom": 14, "magnetic_order": "antiferromagnetic"}, "notes_on_the_results": {"notes": ["By Löwdin's projections in the DFT code, Os's d orbitals hold 6.41 electrons, and dxy + dx²−y² − (dxz + dyz)/2 − dz² is +0.54, with z along the axis of Vzz. These counts move charge from anions to cations, so they compare only between sites with like neighbours, and to about 0.03 electron. A positive imbalance makes Vzz more positive, but uneven p orbitals, which aren't counted, often outweigh it.", "The remaining notes are on the crystal's structure and ground state.", "The electrons with a U may settle in several states, and this is the lowest that a search found in this cell.", "The crystal has moments on Os, which has no U, and in our tests on such compounds so narrow a gap in r²SCAN+U+rVV10 was typically a seventh of HSE06's."]}, "run_times": {"this_property": ["r²SCAN+U+rVV10 single point with electric field gradients (16 atoms, 108 k-points, spin-polarised): 26 s on 16 vCPUs (Intel Xeon).", "r²SCAN+U+rVV10 single point (16 atoms, 108 k-points, spin-polarised): 32 s on 16 vCPUs (Intel Xeon).", "Together these used 15 vCPU-minutes."]}}